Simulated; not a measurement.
{"formula": "ScAlO3", "space_group": "Pnma", "property": "relaxed structure and ground state", "method": {"name": "HSEsol", "program": "dft", "in_general": "The crystal is relaxed with density functional theory in a plane-wave PAW code, using HSEsol, a hybrid of PBEsol with a quarter of exact exchange at short range, with spin. DFT starts from a learned potential's guess (PET-MAD or PET-OMat) where that lies near the starting structure, and from the starting structure too where the guess goes far. A few collinear magnetic orders are tried wherever a moment survives, and the relaxation keeps the starting symmetry unless such an order lowers it. All this is at 0 K, for perfectly ordered crystals, without zero-point energy, spin–orbit coupling, a Hubbard U or long-range dispersion forces. Here r²SCAN relaxes each crystal first and searches its magnetic orders. HSEsol then relaxes it again on a coarser k-mesh, and its energy is corrected to the usual mesh by the change that r²SCAN shows between the two. In HSE06, where we tested it, that leaves an error of about 2 meV per atom in an insulator, and up to 20 in a metal. Where both functionals give a crystal no moments and a gap of over 0.15 eV, and r²SCAN shows that the coarser mesh displaces its structure, that is corrected in the same way.", "caveats": ["HSEsol keeps HSE06's screening length, which HSE06's authors chose partly by its agreement with 13 solids' measured band gaps, and this crystal may have been among them."]}, "values": {"volume_Å3_per_atom": 9.07, "density_g_per_cm3": 4.39, "formation_energy_eV_per_atom": -3.54, "band_gap_eV": 6.61, "least_direct_gap_eV": 6.81, "magnetic_order": "none"}, "structure": {"cell": {"a": 5.185, "b": 7.15, "c": 4.89}, "sites": [["Sc", "4c", 0.0706, 0.25, 0.4778], ["Al", "4a", 0, 0, 0], ["O", "4c", 0.4548, 0.25, 0.6216], ["O", "8d", 0.1944, 0.5622, 0.691]], "relaxed_in": "HSEsol", "starting_structure": "a measured one from the Crystallography Open Database", "before_relaxation": {"space_group": "Pnma", "cell": {"a": 5.231, "b": 7.2, "c": 4.936}, "sites": [["Sc", "4c", 0.0701, 0.25, 0.4794], ["Al", "4a", 0, 0, 0], ["O", "4c", 0.455, 0.25, 0.6201], ["O", "8d", 0.1941, 0.5611, 0.6909]]}}, "measured": ["Measured at 293 K: a = 5.231 Å, b = 7.200 Å and c = 4.936 Å (Yamanaka et al., Journal of Mineralogical and Petrological Sciences 95, 182, 2000; COD 1544886). The relaxed volume is 2.5% smaller. In the measured cell, the relaxed fractional coordinates put every atom within 0.01 Å of its measured place."], "notes_on_the_results": {"notes": ["Relaxed ScAlO₃: space group Pnma, 20 atoms in the primitive cell, 9.07 Å³ per atom, 4.39 g/cm³", "Neighbours: Sc has 8 O at 2.05 to 2.55 Å [1 more O at 2.99 Å]. Al has 6 O (2 at 1.87, 2 at 1.89 and 2 at 1.90 Å) [AlO₆ octahedron]. O1 has 2 Al at 1.90 Å and 2 Sc at 2.05 and 2.11 Å. O2 has 2 Al at 1.87 and 1.89 Å (143° apart) and 3 Sc (1 at 2.09, 1 at 2.29 and 1 at 2.55 Å). The shortest Sc–Al distance is 2.86 Å, Sc–Sc 3.42 Å and Al–Al 3.56 Å.", "Formation energy: −3.540 eV per atom, from hcp Sc (space group P6_3/mmc, ferromagnetic in the lowest state that our search found in HSEsol, unlike the real metal), fcc Al (space group Fm-3m) and O₂ molecules.", "Magnetism: no moments.", "r²SCAN had relaxed the crystal to 9.28 Å³ per atom.", "Band gap (HSEsol): 6.61 eV, indirect, from Γ to a point near k = (0, 0, 0.43). The least direct gap is 6.81 eV, at Γ. On this structure r²SCAN's gap is 5.28 eV, and its least direct gap is 5.47 eV. Here k is in the reciprocal axes of the conventional cell."]}, "run_times": {"this_calculation": ["r²SCAN single point, 4 runs (20 atoms): from 5 s (24 k-points) to 29 s (72 k-points, spin-polarised) on 4 vCPUs, summing to 72 s.", "r²SCAN relaxation (20 atoms, 72 k-points, 7 steps): 18 s on 16 vCPUs (AMD EPYC).", "HSEsol relaxation (20 atoms, 24 k-points, 5 steps): 1.9 min on 16 vCPUs (AMD EPYC).", "r²SCAN single point with band energies (20 atoms, 72 k-points, bands at 90 k-points): 8 s on 16 vCPUs (Intel Xeon).", "r²SCAN single point with band energies (20 atoms, 72 k-points, bands at 30 k-points): 14 s on 4 vCPUs (Intel Xeon).", "HSEsol single point with band energies (20 atoms, 36 k-points, bands at 4 k-points): 31 s on 16 vCPUs (AMD EPYC).", "Together these used 52 vCPU-minutes."]}}